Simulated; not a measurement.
{"formula": "CeRhSb", "space_group": "Pnma", "property": "magnetic ground state among collinear orders", "method": {"name": "r²SCAN", "program": "dft", "known_error": "On compounds of Ce, Yb and the actinides in our tests, it told rightly whether a magnet has a net moment or is an antiferromagnet in 29 of 41, and gave moments to 30 of 43 that have no magnetic order."}, "notes": ["The moments are spins alone, and a site's is that within a sphere whose radius is about 0.4 of its atom's shortest bond.", "The values with spin–orbit coupling rest on a further run, with no atom moved and the spins started along c. All the others leave it out. A small change in Ce's spin doesn't show that the coupling matters little.", "r²SCAN leaves the 4f electron of trivalent Ce at the Fermi level, which can make an insulator a metal. A partly filled 4f shell has several states in r²SCAN, and a calculation can end in one that is up to 0.1 eV per atom above the lowest.", "r²SCAN can give a metal moments that are too large, or that the real one lacks, and can choose the wrong order.", "The moment on Ce is the spin alone, without the orbital moment, which opposes the spin and is usually larger."], "caution": "Some of these results are doubtful; see the notes after them.", "values": {"magnetic_order": "antiferromagnetic", "kind_of_order_is_decided_in_this_method": true, "net_moment_μB_per_formula_unit": 0.0, "site_moments_μB": {"Ce": [0.85, -0.85]}, "with_spin_orbit": {"sizes_of_spin_moments_μB": {"Ce": 0.82}}, "without_it_on_the_same_k_points": {"sizes_of_spin_moments_μB": {"Ce": 0.85}}, "list_of_orders": [{"order": "the ground state's order (spins opposed in none of the Ce–Ce pairs at 3.80 Å, half at 3.90 Å and all at 4.66 Å)", "energy_meV_per_magnetic_atom": -8.5}, {"order": "spins opposed in half of the Ce–Ce pairs at 3.80 Å, none at 3.90 Å and none at 4.66 Å", "energy_meV_per_magnetic_atom": -6.7}, {"order": "spins opposed in half of the Ce–Ce pairs at 3.80 Å, half at 3.90 Å and all at 4.66 Å", "energy_meV_per_magnetic_atom": -4.7}, {"order": "spins opposed in all of the Ce–Ce pairs at 3.80 Å, half at 3.90 Å and all at 4.66 Å", "energy_meV_per_magnetic_atom": -3.4}, {"order": "parallel spins", "energy_meV_per_magnetic_atom": 0}]}, "structure": {"cell": {"a": 7.437, "b": 4.66, "c": 7.811}, "sites": [["Ce", "4c", 0.0155, 0.25, 0.1998], ["Rh", "4c", 0.2967, 0.25, 0.92], ["Sb", "4c", 0.1854, 0.25, 0.5906]], "relaxed_in": "r²SCAN", "starting_structure": "a measured one from the Crystallography Open Database"}, "measured": ["Measurements find no magnetic order (quoted by Shimada et al., Physica B Condensed Matter, 2003)."], "ground_state": {"method": "r²SCAN", "program": "dft", "energy_above_hull_meV_per_atom": 0}, "notes_on_the_results": {"notes": ["A first run with spin–orbit coupling lost most or all of the spin moments, or their order. So the values with the coupling are from a repeat from larger moments, which ended with a free energy 34.8 meV per atom lower.", "By their coarse meshes of k-points, the list's energies can be several meV off.", "Spins are parallel out to 3.80 Å, and opposed in half of the Ce–Ce pairs at 3.90 Å and in all at 4.66 Å. The spins form (010) layers 2.3 Å apart, two up and two down.", "This is the lowest state found from 12 collinear starts. The list's distances and energies, per Ce, are from rougher runs with fewer k-points, on the structure relaxed from parallel spins. With the full k-points, and relaxed only where that promised a gain, this state lies 8.7 meV per Ce below parallel spins. Relaxing this order promised next to no gain, so its structure is the one to which the parallel start relaxed. The list leaves out further states, from −2.4 up."]}}